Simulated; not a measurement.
{"subject": "InGaZnO₄ with Ca on 6.25% of the Zn sites (7.7×10²⁰ cm⁻³)", "series": ["Dopants on 6.25% of the Zn sites of InGaZnO₄ (7.7×10²⁰ cm⁻³)", "Ca on Zn in InGaZnO₄"], "host": {"name": "InGaZnO₄", "space_group": "R3m", "conventional_vectors_ang": {"a": [-1.655, 2.867, 0.0], "b": [3.311, 0.0, 0.0], "c": [0.0, 0.0, -25.765]}, "about": "Its lattice was relaxed beforehand in our DFT code, with r²SCAN. It's a crystal with its Ga and Zn in separate layers. Real IGZO has those mixed, and in transistors is mostly amorphous.", "conduction_edge_at": "Γ", "valence_edge_at": "0.33 of the way from Γ to Z"}, "cell": {"about": "One neutral dopant in a periodic cell with the undoped lattice, so the dopants form an ordered array, all of them substitutional, with no pairs, clusters or compensating defects. It doesn't show whether so much can be dissolved, or how much of it would be active in a real sample. In particular, one neutral dopant can't form a negative DX centre by taking another's electron.", "formula": "Zn15In16Ga16O64Ca", "nearest_dopants_apart_ang": 11.5, "vectors_ang": [[-6.621, 3.823, 8.588], [6.621, 3.823, 8.588], [0.0, 7.646, -8.588]]}, "structure": {"method": "r²SCAN in VASP 6.6.1 (our patched build), on a k-mesh of 3×3×3, through Γ, with our own optimiser. PBEsol first relaxed 6 starts with no symmetry in a cell of 63 atoms: the dopant on its site, with its neighbours moved out or in, with a bond broken in either of two ways, and shaken. r²SCAN then relaxed the lowest few there, each with the symmetry that it nearly had, and the best once more with no symmetry and a bond stretched. The lowest, and up to three others that might be lower at this concentration, were then relaxed in this cell. A form with less symmetry is taken only if it's lower by about 0.03 eV. In r²SCAN, a dopant whose valence differs from the replaced atom's began with a moment, and unless one is given lost it, or was lower without it. A hybrid's own relaxation, which wasn't run, might trap a carrier that this leaves free.", "site": "Zn site, beside 4 O", "point_group": "3m", "keeps_the_site's_symmetry": true, "dopant's_move_ang": 0.03, "bonds_ang": ["O 2.167", "O 2.202", "O 2.202", "O 2.202"], "the_replaced_atom's_bonds_ang": ["O 1.969", "O 1.993", "O 1.993", "O 1.993"], "atoms_near_the_dopant_ang": ["Ca 0.000 0.000 0.000", "O 0.000 0.000 -2.167", "O 1.836 -1.060 0.594", "O -1.836 -1.060 0.594", "O 0.000 2.120 0.594", "O 0.000 0.000 2.411", "Ga 1.690 -0.976 2.527", "Ga -1.690 -0.976 2.527", "Ga 0.000 1.952 2.527", "Zn 1.677 2.919 -0.044", "Zn -1.689 -2.911 -0.044", "Zn -1.677 2.919 -0.044", "Zn -3.366 -0.007 -0.044", "Zn 1.689 -2.911 -0.044", "Zn 3.366 -0.007 -0.044", "In 1.660 -0.959 -3.126", "In -1.660 -0.959 -3.126", "In 0.000 1.917 -3.126", "O 0.000 -3.810 0.532", "O 3.299 1.905 0.532", "O -3.299 1.905 0.532", "O 1.650 2.859 -2.008", "O -1.651 -2.858 -2.008", "O -1.650 2.859 -2.008", "O -3.300 -0.001 -2.008", "O 1.651 -2.858 -2.008", "O 3.300 -0.001 -2.008", "O -1.656 -2.895 2.536", "O 1.679 2.881 2.536", "O -3.335 0.013 2.536", "O -1.679 2.881 2.536", "O 1.656 -2.895 2.536", "O 3.335 0.013 2.536"]}, "lattice_strain": {"method": "r²SCAN in VASP 6.6.1 (our patched build): the doped cell's stress, less the undoped cell's and corrected for the plane waves' cutoff and the forces left on its atoms, over the host's stiffness. This is the strain that would free the cell, to first order, averaged over the dopant's orientations. It includes the free carriers' own effect. The bands below are at the undoped lattice, and the gap's further change is the undoped host's under this strain, in r²SCAN.", "known_error": "Against measured lattices, for 17 dopants in Si, Ge, diamond, GaAs, GaSb and two oxides, the median error in the strain over the dopants' density was 0.25 Å³, or 9%, with every sign right, which passed our check. In those oxides, Nb's in SrTiO₃ was 1% too large, and Sn's in In₂O₃ 37% too small. It has no layered host.", "mean_linear_strain_percent": 0.226, "by_axis_percent": {"across c": 0.155, "along c": 0.368}, "linear_strain_over_the_dopants'_density_ang3": 2.95, "gap's_further_change_eV": -0.03}, "bands": {"method": "Each method is a self-consistent run in VASP 6.6.1 (our patched build) on the structure above, with a Gaussian smearing of 0.08 eV and no spin–orbit coupling. Our own script unfolds its orbitals by projecting them on the host's Bloch states. A doped cell's band edge is where most of the weight of the host's edge state has gone, so the dopant's own states may lie in the gap beyond it. Where the dopant splits degenerate states, an edge or valley is the mean of those that fold onto one k-point of the cell. Changes are from the same cell with no dopant, and an edge's own shift is against the mean potential at the cores of the host's atoms beyond the dopant's neighbours. A share on an atom is that of the weight within all the atoms' spheres. Carriers count as free where over half of their orbital (or 35%, if that gives a whole number of them) lies on the host's few states nearest the edge, or nearly all on its nearest dozen, and the edge itself holds some. Two filled orbitals that share one such state evenly count as one. The plane waves reach 430 eV, with the PAW files Ca_sv, Ga_d_GW, In_d_GW, O_GW and Zn_GW. The array folds host states near the conduction edge onto each other, and the dopant's self-consistent potential mixes them. The scattering potential is the root-mean-square matrix element between those that first become nearly level, about 1.09 eV from the edge and 0.60 Å⁻¹ apart, times the cell's volume. Where a second band is nearly level at the same wavevector, the mean includes the element with it too, which may be zero by symmetry. In the Born approximation the rate of scattering between them goes as its square. It isn't a mobility, and says nothing of scattering between other states. It's left out where the dopant mixes them strongly with further levels.", "known_error": "For 11 isovalent dopants in tetrahedral hosts and In₂O₃, HSE06's change of gap, with the lattice free, always had the measured sign, and a median error of 0.02 eV, or 18% (15 to 34% in the meta-GGAs). It missed our check on the differences between one host's dopants. In our tests on F in ZnO and Al in Si, a cutoff of 620 eV with finer grids moved the meta-GGAs' change of gap, Fermi level and mass by at most 1%. For Al in 54 atoms of Si, a finer k-mesh moved HSE06's by 3%, 1% and under 1%. The array's shape matters. For 147 dopants in two shapes of cell, scaled to one concentration, r²SCAN's change of gap differed by a median of 0.012 eV (28% of it), and for one in ten by over 0.04 eV, or more than its own size. ", "r²SCAN, a meta-GGA": {"k_mesh": "3×3×3, through Γ", "spin": "It was run without spin.", "outcome": "It gives no free carriers.", "undoped_gap_eV": 1.746, "gap_change_eV": 0.085, "conduction_edge": {"shift_eV": 0.045, "weight_kept_percent": 98, "on_the_dopant_percent": 0.2}, "valence_edge": {"shift_eV": -0.04, "weight_kept_percent": 93, "on_the_dopant_percent": 0.3}, "gap_between_the_cell's_filled_and_empty_bands_at_the_k_points_run_eV": 1.831, "conduction_band_at_the_level_that_one_electron_for_each_dopant_would_reach": {"slope_over_the_undoped_band's": 0.99, "with_only_the_seven_nearest_put_down_to_the_array": 0.99, "with_the_array's_own_slowing": 0.99, "weight_kept_percent": 98, "on_the_dopant_percent": 0.2, "on_the_replaced_atom_when_undoped_percent": 0.5}, "scattering_potential_for_electrons_eV_ang3": 27.0}, "TASK, a meta-GGA made for band gaps": {"k_mesh": "3×3×3, through Γ", "spin": "It was run without spin.", "outcome": "It gives no free carriers.", "undoped_gap_eV": 2.672, "gap_change_eV": 0.084, "conduction_edge": {"shift_eV": 0.045, "weight_kept_percent": 98, "on_the_dopant_percent": 0.1}, "valence_edge": {"shift_eV": -0.039, "weight_kept_percent": 93, "on_the_dopant_percent": 0.3}, "gap_between_the_cell's_filled_and_empty_bands_at_the_k_points_run_eV": 2.756, "conduction_band_at_the_level_that_one_electron_for_each_dopant_would_reach": {"slope_over_the_undoped_band's": 0.99, "with_only_the_seven_nearest_put_down_to_the_array": 0.99, "with_the_array's_own_slowing": 0.98, "weight_kept_percent": 98, "on_the_dopant_percent": 0.1, "on_the_replaced_atom_when_undoped_percent": 0.5}, "scattering_potential_for_electrons_eV_ang3": 34.0}, "LAK, a meta-GGA made for gaps and bonding": {"k_mesh": "3×3×3, through Γ", "spin": "It was run without spin.", "outcome": "It gives no free carriers.", "undoped_gap_eV": 1.978, "gap_change_eV": 0.083, "conduction_edge": {"shift_eV": 0.043, "weight_kept_percent": 98, "on_the_dopant_percent": 0.2}, "valence_edge": {"shift_eV": -0.04, "weight_kept_percent": 93, "on_the_dopant_percent": 0.3}, "gap_between_the_cell's_filled_and_empty_bands_at_the_k_points_run_eV": 2.061, "conduction_band_at_the_level_that_one_electron_for_each_dopant_would_reach": {"slope_over_the_undoped_band's": 0.99, "with_only_the_seven_nearest_put_down_to_the_array": 0.99, "with_the_array's_own_slowing": 0.99, "weight_kept_percent": 99, "on_the_dopant_percent": 0.2, "on_the_replaced_atom_when_undoped_percent": 0.5}, "scattering_potential_for_electrons_eV_ang3": 24.0}, "no_result": {"HSE06": "It wasn't run in this cell."}, "agreement": "The methods agree on the number of free carriers. At the undoped lattice the gap widens in r²SCAN, TASK and LAK."}, "run_times": ["PBEsol relaxation of a doped cell in VASP, 6 runs (63 atoms): 197 to 570 s each on 8 vCPUs (AMD EPYC, Intel Xeon).", "r²SCAN relaxation of a doped cell in VASP, 3 runs (63 to 112 atoms): 2,596 to 3,456 s each on 32 vCPUs (AMD EPYC, Intel Xeon).", "r²SCAN bands of the doped cell in VASP (112 atoms): 1,855 s on 32 vCPUs (Intel Xeon).", "r²SCAN bands of the undoped cell in VASP (112 atoms): 1,329 s on 32 vCPUs (Intel Xeon).", "TASK bands of the doped cell in VASP (112 atoms): 3,554 s on 32 vCPUs (AMD EPYC).", "TASK bands of the undoped cell in VASP (112 atoms): 3,031 s on 32 vCPUs (AMD EPYC).", "LAK bands of the doped cell in VASP (112 atoms): 1,297 s on 32 vCPUs (AMD EPYC).", "LAK bands of the undoped cell in VASP (112 atoms): 1,080 s on 32 vCPUs (Intel Xeon).", "r²SCAN stress of the doped cell in VASP (112 atoms): 2,518 s on 32 vCPUs (AMD EPYC).", "r²SCAN stress of the undoped cell in VASP (112 atoms): 1,818 s on 32 vCPUs (AMD EPYC)."]}